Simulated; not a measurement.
{"formula": "Rb2K2RhO4", "space_group": "C2/m", "property": "magnetic ordering temperature, exchange couplings and magnons", "method": {"name": "r²SCAN fit to collinear orders' energies, with a classical Monte Carlo", "program": "The DFT code and UppASD 6.0.2", "known_error": "On insulators in our tests, it came within a quarter of the measured ordering temperature for 8 of 17, and was mostly too high."}, "notes": ["These values belong to the calculated collinear order, which may well not be the real one, and another order would have others.", "The couplings are from the energies of collinear orders, with the relaxed crystal held. 20 runs were made, in cells of up to 36 atoms. The k-meshes have 12 to 32 points.", "The Curie–Weiss temperature is much rougher than an ordering temperature, and can have the wrong sign where couplings compete.", "A coupling's neighbours are the number of such pairs that an atom of its first site has, on average.", "With the same couplings, quantum spins S would have mean-field and Curie–Weiss temperatures (S + 1)/S times as large as these classical ones.", "The remaining notes are on the crystal's structure and ground state.", "r²SCAN can choose the wrong magnetic order, or give one to a crystal that really has none."], "caution": "Some of these results are doubtful; see the notes after them.", "structure": {"cell": {"a": 9.072, "b": 6.382, "c": 6.383, "beta": 103.23}, "sites": [["Rb", "4i", 0.1898, 0, 0.5879], ["K", "4i", 0.3726, 0, 0.1241], ["Rh", "2a", 0, 0, 0], ["O", "8j", 0.1008, 0.2114, 0.1928]], "relaxed_in": "r²SCAN", "starting_structure": "a calculated one, made by putting other elements into a structure from the Materials Project or the Crystallography Open Database and relaxing it with the learned potential PET-OMat"}, "values": {"neel_temperature_K": null, "mean_field_temperature_K": 5.6, "curie_weiss_temperature_K": -4.4, "model_keeps_the_order": null, "magnon_bandwidth_meV": null, "mean_spins_with_what_they_induce_μB": {"Rh": 3.0}, "chief_couplings": [{"pair": "Rh–Rh", "distance_Å": 5.55, "neighbours": 4, "spins": "half opposed", "J_meV": -0.06}, {"pair": "Rh–Rh", "distance_Å": 6.38, "neighbours": 2, "spins": "opposed", "J_meV": -0.54}, {"pair": "Rh–Rh", "distance_Å": 6.38, "neighbours": 2, "spins": "parallel", "J_meV": 0.16}, {"pair": "Rh–Rh", "distance_Å": 7.63, "neighbours": 4, "spins": "half opposed", "J_meV": -0.03}, {"pair": "Rh–Rh", "distance_Å": 9.03, "neighbours": 4, "spins": "opposed", "J_meV": -0.01}]}, "ground_state": {"method": "r²SCAN", "program": "dft", "energy_above_hull_meV_per_atom": 0, "magnetic_order": "antiferromagnetic"}, "notes_on_the_results": {"notes": ["They are fitted to E = −Σ J e·e over pairs of unit vectors, so a positive J favours parallel spins. There are 7 couplings, out to 9.2 Å, which take in those of longer bonds. Of the couplings, 2 are too small to tell from none, and taken as none. The fit misses the energies by 0.01 meV per spin, where those energies span 1.5 meV per spin.", "All of one atom's couplings add up to: Rh +1.45 meV. In such a sum each counts as positive where it favours this order. In the model, parallel spins lie 1.3 meV per spin above this order, with the structure held.", "Cooled in UppASD, the model ends in a spiral or canted state, 0.01 meV per spin below this order. That gain is 0.8% of the cooled state's energy. In that state the Rh–Rh pairs at 5.55 Å that are parallel in this order have a mean cosine of −0.14, and the Rh–Rh pairs at 5.55 Å that are opposed in this order have a mean cosine of −0.02. The gain is under twice what the fit misses its own energies by, so it doesn't show which state is really lower.", "In a classical Monte Carlo (UppASD) the cooled state orders at 2.4 K, against 5.6 K in mean field. Since that state isn't the collinear order that was calculated, only the mean-field figure, which is nearly the same for both, is given as a value. In one direction the order has next to no stiffness, so the Monte Carlo's figure depends much on the shape of the sample that was simulated, and isn't given as a value.", "The remaining notes are on the crystal's structure and ground state.", "Without a U, the gap in r²SCAN of a compound with moments on an open d shell can be several times too narrow.", "The ground state leaves out spin–orbit coupling, which is strong on Rh, and can change or remove the moments, and with them the order and any gap."]}, "run_times": {"this_property": ["r²SCAN single point, 14 runs (spin-polarised): from 6 s (18 atoms, 24 k-points) to 30 s (36 atoms, 15 k-points) on 16 vCPUs, summing to 3.4 min.", "r²SCAN single point, 6 runs (18 atoms, spin-polarised): from 21 s to 34 s (both of those: 30 k-points) on 4 vCPUs (Intel Xeon), summing to 2.8 min.", "UppASD, classical Heisenberg Monte Carlo temperature scan with the model's ground state (2 spins and 16 couplings per cell, supercells of some thousands of spins): 51 s on 16 vCPUs (AMD EPYC).", "Together these used 79 vCPU-minutes."]}}